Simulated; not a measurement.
{"formula": "Pt2Ge", "space_group": "P-62m", "property": "relaxed structure and ground state", "method": {"name": "r²SCAN+D3", "program": "dft", "in_general": "The crystal is relaxed with density functional theory in a plane-wave PAW code, using r²SCAN+D3, with spin. That is r²SCAN, a meta-GGA functional, with the D3(BJ) correction for dispersion forces. DFT starts from a learned potential's guess (PET-MAD or PET-OMat) where that lies near the starting structure, and from the starting structure too where the guess goes far. A few collinear magnetic orders are tried wherever a moment survives, and the relaxation keeps the starting symmetry unless such an order lowers it. All this is at 0 K, for perfectly ordered crystals, without zero-point energy, spin–orbit coupling or a Hubbard U. D3 adds an attraction between pairs of atoms, whose strength goes by their elements and their numbers of neighbours. It is used with Becke–Johnson damping and without its three-body term. D4 has one, but its pair terms differ too, since they depend on charges and have other fitted numbers. In the binding between layers, chains or molecules, that difference outweighed the triples in about half of 38 crystals that we compared. For some elements the pairs' strength can change abruptly with the number of neighbours, which put steps of up to 75 meV per atom in the energies of their measured crystals as we scaled the cells. Such steps turned up with Cr, Mn, Fe, Co, Ni, Ge, Mo, Tc, Ru, Pd, In, Sn, W, Re, Tl and Pb, though seldom with some of them."}, "notes": ["The dispersion term of r²SCAN+D3 can change abruptly with an atom's number of neighbours. As we scaled measured crystals' cells, this put steps of up to 5 meV per atom in the energies of some with Ge. We didn't check this crystal or its elements' references for such a step. One could make its cell and energy wrong."], "structure": {"cell": {"a": 6.694, "c": 3.531}, "sites": [["Pt", "3f", 0.3803, 0, 0], ["Pt", "3g", 0.7189, 0, 0.5], ["Ge", "1a", 0, 0, 0], ["Ge", "2d", "1/3", "2/3", 0.5]], "relaxed_in": "r²SCAN+D3", "starting_structure": "a calculated one from the Materials Project", "before_relaxation": {"space_group": "P-62m", "cell": {"a": 6.744, "c": 3.541}, "sites": [["Pt", "3f", 0.3782, 0, 0], ["Pt", "3g", 0.7169, 0, 0.5], ["Ge", "1a", 0, 0, 0], ["Ge", "2d", "1/3", "2/3", 0.5]]}}, "values": {"volume_Å3_per_atom": 15.23, "density_g_per_cm3": 16.82, "formation_energy_eV_per_atom": -0.374, "band_gap_eV": 0.0, "magnetic_order": "none"}, "notes_on_the_results": {"notes": ["Relaxed Pt₂Ge: space group P-62m, 9 atoms in the primitive cell, 15.23 Å³ per atom, 16.82 g/cm³", "Neighbours: Pt1 has 5 Ge (1 at 2.55 and 4 at 2.74 Å) and 6 Pt (2 at 2.87 and 4 at 2.89 Å). Pt2 has 4 Ge (2 at 2.42 and 2 at 2.58 Å) and 6 Pt (2 at 2.87 and 4 at 2.89 Å). Ge1 has 9 Pt (3 at 2.55 and 6 at 2.58 Å) [tricapped trigonal prism]. Ge2 has 9 Pt (3 at 2.42 and 6 at 2.74 Å). The shortest Ge–Ge distance is 3.53 Å.", "Formation energy: −0.374 eV per atom, from fcc Pt (space group Fm-3m) and Ge (space group Fd-3m).", "Magnetism: no moments. No lower state came from starting with parallel spins.", "Band gap (r²SCAN+D3): none, so it is a metal. Its electrons could fill whole bands, but these overlap the next by at least 1.50 eV. The density of states at the Fermi level, averaged over about 0.1 eV, is 0.19 per eV per atom."]}, "run_times": {"this_calculation": ["r²SCAN+D3 single point, 5 runs (9 atoms): from 15 s (270 k-points, light settings) to 29 s (896 k-points) on 4 vCPUs (Intel Xeon), summing to 1.7 min.", "r²SCAN+D3 relaxation (9 atoms, 396 k-points, 5 steps): 28 s on 4 vCPUs (Intel Xeon).", "r²SCAN+D3 single point with band energies (9 atoms, 396 k-points, bands at 158 k-points): 15 s on 16 vCPUs (AMD EPYC).", "s-dftd3, D3 dispersion energies at several volumes (9 atoms): 1 s on 4 vCPUs (AMD EPYC).", "Together these used 13 vCPU-minutes."]}}